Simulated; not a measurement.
{"formula": "Li3Cr2VO6", "space_group": "C2/m", "property": "magnetic ground state among collinear orders", "method": {"name": "r²SCAN+U (U = 1 eV on Cr and 1 eV on V)", "program": "dft", "known_error": "On oxides and halides with a U in our tests, it told rightly whether a magnet has a net moment or is an antiferromagnet in 158 of 184, missed measured ordered moments by 0.3 μB on average, and gave an order to 10 of 11 that really have none. Its competing phases and elements may have used any of our builds. Put on one zero, their energies agreed within 0.13 meV per atom in nine of ten, but about one magnetic run in fifty ended in another state."}, "notes": ["The moments are spins alone, and a site's is that within a sphere whose radius is about 0.4 of its atom's shortest bond.", "In our tests on oxides, the gap in r²SCAN with a U missed measured ones by 0.5 eV on average, and was about as often too wide as too narrow."], "caution": "Some of these results are doubtful; see the notes after them.", "values": {"magnetic_order": "antiferromagnetic", "kind_of_order_is_decided_in_this_method": true, "net_moment_μB_per_formula_unit": 0.0, "site_moments_μB": {"Cr": [2.41, -2.41], "V": [1.49, -1.49]}, "list_of_orders": [{"order": "the ground state's order (spins opposed in none of the V–V pairs at 2.92 Å, half of the Cr–Cr pairs at 2.92 Å, all of the Cr–V pairs at 2.95 Å, none at 5.06 Å and all at 5.07 Å)", "energy_meV_per_magnetic_atom": -38}, {"order": "spins opposed in none of the V–V pairs at 2.92 Å, half of the Cr–Cr pairs at 2.92 Å, all of the Cr–V pairs at 2.95 Å, all at 5.06 Å and 2/3 at 5.07 Å", "energy_meV_per_magnetic_atom": -38}, {"order": "Cr opposed to V (spins opposed in none of the V–V pairs at 2.92 Å, none of the Cr–Cr pairs at 2.92 Å, all of the Cr–V pairs at 2.95 Å, all at 5.06 Å and all at 5.07 Å)", "energy_meV_per_magnetic_atom": -29}, {"order": "spins opposed in all of the V–V pairs at 2.92 Å, 3/4 of the Cr–Cr pairs at 2.92 Å, half of the Cr–V pairs at 2.95 Å, half at 5.06 Å and 2/3 at 5.07 Å", "energy_meV_per_magnetic_atom": -25}, {"order": "parallel spins", "energy_meV_per_magnetic_atom": 0}]}, "structure": {"cell": {"a": 12.779, "b": 2.917, "c": 5.846, "beta": 104.15}, "sites": [["Li", "2a", 0, 0, 0], ["Li", "4i", 0.3306, 0, 0.6653], ["Cr", "4i", 0.3328, 0, 0.1667], ["V", "2c", 0, 0, 0.5], ["O", "4i", 0.1646, 0, 0.5989], ["O", "4i", 0.1715, 0, 0.0687], ["O", "4i", 0.4952, 0, 0.2611]], "relaxed_in": "r²SCAN+U (U = 1 eV on Cr and 1 eV on V)", "starting_structure": "a calculated one from the Materials Project"}, "ground_state": {"method": "r²SCAN+U", "program": "dft", "energy_above_hull_meV_per_atom": 2}, "notes_on_the_results": {"notes": ["By their coarse meshes of k-points, the list's energies can be several meV off.", "Spins are opposed in all of the Cr–Cr pairs at 2.90 Å and in all of the Cr–V pairs at 2.91 Å. The spins form alternating (001) layers, 1.9 Å apart.", "This is the lowest state found from 14 collinear starts. The list's distances and energies, per Cr or V atom, are from rougher runs with fewer k-points, on the structure relaxed from parallel spins. With the two compared states relaxed and with the full k-points, this state lies 50 meV per Cr or V atom below parallel spins. The list leaves out further states, from −29 up.", "The electrons with a U may settle in several states, and this is the lowest that a search found in this cell."]}}